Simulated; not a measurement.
{"material": "amorphous B₃₂Ti₃₀Ta₂₃W₁₅", "nominal_atomic_percent": {"B": 32.0, "Ta": 23.0, "Ti": 30.0, "W": 15.0}, "how_its_cells_were_made": "The learned potential PET-MAD-S 1.6 cooled 6 melts of about 100 atoms (starting temperature 4400 to 4500 K) at 120 K/ps, with its pressure corrected to DFT's, to 45% of their starting temperature, and then to 300 K in a few ps. VASP, in r²SCAN at one k-point, without spin, then relaxed each glass's atoms and volume at 0 K. So fast a quench leaves more disorder than a real glass has, and the composition may really crystallise or unmix.", "cell": "Number 2 of 6. One cell's values scatter about the glass's.", "atoms_in_the_cell": {"B": 33, "Ta": 23, "Ti": 30, "W": 15}, "structure": {"method": "A learned potential's quench, relaxed in r²SCAN by VASP.", "cubic_cell_side_angstrom": 11.078, "positions_angstrom": {"B": [[3.78, 2.47, 2.74], [1.44, 5.23, 1.21], [1.24, 7.94, 9.57], [5.04, 1.82, 7.9], [4.54, 0.44, 10.8], [1.31, 2.88, 8.46], [1.55, 4.77, 4.58], [9.07, 5.72, 1.57], [8.8, 8.04, 7.2], [9.46, 2.01, 0.74], [8.87, 5.13, 10.62], [5.71, 4.69, 7.17], [2.68, 10.3, 7.87], [2.0, 10.55, 1.46], [4.07, 5.42, 10.17], [10.59, 0.55, 5.79], [10.25, 10.17, 2.14], [8.77, 6.58, 6.32], [3.58, 7.55, 4.68], [9.41, 0.81, 9.04], [8.61, 10.43, 9.17], [0.53, 0.22, 4.46], [7.37, 6.33, 2.11], [1.14, 0.08, 11.02], [6.14, 3.25, 8.12], [7.21, 2.61, 3.12], [7.04, 10.43, 3.9], [6.45, 10.68, 2.03], [7.8, 9.75, 0.99], [2.04, 8.69, 8.07], [7.92, 9.47, 10.42], [1.09, 6.08, 9.23], [6.16, 5.09, 5.52]], "Ta": [[2.54, 0.68, 3.68], [0.24, 2.55, 4.71], [5.61, 9.35, 0.11], [9.39, 8.06, 2.08], [4.96, 10.69, 8.7], [5.61, 1.87, 1.44], [1.16, 9.73, 6.04], [7.64, 7.2, 11.03], [1.47, 4.6, 7.03], [2.74, 1.58, 0.77], [8.33, 0.7, 2.31], [8.42, 2.97, 9.72], [7.14, 0.56, 10.63], [0.04, 7.34, 7.6], [1.56, 1.39, 6.77], [5.53, 1.15, 3.95], [9.4, 3.39, 2.99], [1.95, 4.16, 10.26], [4.15, 8.55, 6.8], [3.92, 4.18, 1.1], [10.32, 5.05, 5.68], [0.03, 5.94, 2.98], [7.38, 4.08, 1.16]], "Ti": [[4.71, 9.57, 4.35], [2.94, 5.93, 3.07], [3.43, 8.39, 2.05], [0.99, 9.2, 3.3], [8.38, 1.64, 5.1], [10.16, 7.86, 5.0], [5.13, 2.54, 10.05], [8.13, 5.82, 4.18], [0.46, 10.31, 8.89], [7.36, 1.18, 7.87], [3.19, 3.07, 4.89], [8.6, 6.19, 8.6], [6.48, 6.8, 6.91], [9.53, 10.31, 4.28], [3.77, 3.64, 7.96], [7.07, 9.07, 8.38], [9.7, 8.48, 9.57], [5.03, 7.48, 9.56], [3.04, 6.53, 8.35], [5.53, 4.18, 3.43], [3.91, 0.54, 6.31], [5.27, 6.4, 1.15], [7.98, 4.13, 6.89], [10.79, 6.47, 11.02], [0.17, 1.04, 2.06], [4.22, 10.64, 1.91], [0.1, 1.89, 10.14], [6.28, 5.05, 9.59], [5.8, 2.83, 5.92], [10.18, 2.19, 7.43]], "W": [[3.94, 5.48, 5.82], [2.56, 6.82, 0.12], [2.74, 1.19, 9.23], [10.54, 3.95, 0.71], [5.53, 6.84, 4.11], [2.88, 9.68, 10.3], [9.42, 10.19, 7.06], [9.78, 10.82, 0.05], [1.63, 3.44, 2.56], [1.56, 6.96, 5.34], [6.74, 8.51, 2.57], [0.63, 8.99, 0.6], [10.57, 4.45, 8.97], [6.43, 10.69, 6.1], [7.58, 8.57, 5.23]]}}, "density": {"method": "The volume that VASP's r²SCAN gave after the learned potential's quench.", "known_error": "Against 31 measured amorphous metals it was 3% high on average, and its root-mean-square error in a change was 9%.", "g_per_cm3": 10.6}, "resistivity": {"method": "Calculated by the Kubo–Greenwood formula, in r²SCAN without spin, by our plane-wave PAW DFT code, at 500 eV on a shifted 3×3×3 mesh. The formula's delta function is broadened to a half-width of 0.1 eV at 1/e of its height. The conductivity is averaged over the axes. The structure is VASP's relaxed one, with no thermal motion, so the temperature enters only by the Fermi function. Spin–orbit coupling, localisation beyond the cell, and a real sample's impurities, voids and surfaces are left out.", "known_error": "It narrowly missed our bar on 93 measured amorphous metals with under 40% of Mn, Fe and Co. It was about 10% low on average, and the root-mean-square error of the logarithm was 26% (32% among films), against 53% for one constant. By a split made afterwards, the 71 that are based on transition metals give 21% against 28%, with 83% of clearly different pairs in the right order, where our bar is 85%. All ten that measure over 300 µΩ cm came out at 0.4 to 0.7 of that. Only one of the 93 held nitrogen, and none was a boride or phosphide of an early transition metal.", "cautions": ["Some of these results are doubtful; see the notes after them."], "at_300_k_microohm_cm": 191.0, "at_other_broadenings_microohm_cm": {"0.05 eV": 206.0, "0.2 eV": 182.0, "0.4 eV": 174.0}, "notes_on_the_results": {"cautions": ["In this cell, the program found no broadening at which the conductivity is level at 300 K.", "Among the checked alloys that were calculated at 100 to 200 µΩ cm, one constant did as well as this method (22%), so a small difference from another such alloy may not be real."]}}, "density_of_states": {"method": "Our sums over the same levels, in r²SCAN without spin, by our plane-wave PAW DFT code, each broadened by exp(−x²/s²) with s = 0.15 eV, and counting both spins.", "known_error": "It wasn't checked against measurements. A measured Sommerfeld coefficient is larger than the bare one, by the electrons' coupling to vibrations and spins.", "at_the_fermi_level_per_ev_and_atom": 0.61}, "run_times": ["r²SCAN ground state and Kubo–Greenwood sums in our DFT code (101 atoms): 167 s on 16 vCPUs (AMD EPYC)."]}